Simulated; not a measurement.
{"formula": "ZrVB4", "space_group": "P6/mmm", "property": "electric field gradients and quadrupole couplings", "method": {"name": "r²SCAN", "program": "dft", "known_error": "In our tests on 74 crystals, 83 quadrupole couplings of various elements lay typically 10% from the measured ones, and within 25% four times in five, though small ones can be far off."}, "notes": ["The gradients are for atoms at rest. Vzz is the tensor's principal value of largest size. A coupling is the size of eQVzz/h, for the isotope's tabulated quadrupole moment Q (Stone, IAEA, INDC(NDS)-0833, 2021)."], "caution": "Some of these results are doubtful; see the notes after them.", "structure": {"cell": {"a": 3.076, "c": 6.583}, "sites": [["Zr", "1a", 0, 0, 0], ["V", "1b", 0, 0, 0.5], ["B", "4h", "1/3", "2/3", 0.2731]], "relaxed_in": "r²SCAN", "starting_structure": "a calculated one from the Open Quantum Materials Database"}, "values": {"sites": {"Zr": {"Vzz_1e21_V_per_m2": 4.75, "asymmetry": 0.0, "isotope": "91Zr", "quadrupole_coupling_size_MHz": 20.2, "highest_NQR_line_MHz": 6.06}, "V": {"Vzz_1e21_V_per_m2": -0.34, "asymmetry": 0.0, "isotope": "51V", "quadrupole_coupling_size_MHz": 0.432, "highest_NQR_line_MHz": 0.093}, "B": {"Vzz_1e21_V_per_m2": 0.2, "asymmetry": 0.0, "Vzz_axis": "along c", "isotope": "11B", "quadrupole_coupling_size_MHz": 0.194, "highest_NQR_line_MHz": 0.097}}}, "ground_state": {"method": "r²SCAN", "program": "dft", "energy_above_hull_meV_per_atom": 46, "magnetic_order": "none"}, "notes_on_the_results": {"notes": ["By Löwdin's projections, B's p orbital along the axis of Vzz holds 0.91 electrons, and the two across it 0.86 each on average. These counts move charge from anions to cations, so they compare only between sites with like neighbours, and to about 0.03 electron. In our tests an imbalance of under 0.2 electron followed the gradient poorly.", "At Zr and V, a coarser mesh of k-points may change the gradient by up to a quarter, or by 0.04 × 10²¹ V/m² where it is small."]}, "run_times": {"this_property": ["r²SCAN single point with electric field gradients, 2 runs (6 atoms): 10 s (4,410 k-points) and 16 s (9,477 k-points) on 4 vCPUs (AMD EPYC).", "r²SCAN single point (6 atoms, 2,048 k-points): 8 s on 4 vCPUs (AMD EPYC).", "Together these used 2.3 vCPU-minutes."]}}